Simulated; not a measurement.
{"what": "Modifying a surface, as before an etch: added F, on bare AlN(10-10)", "coverage": "8 F atoms in the cell, which is 8.6 per nm², or 4/3 for each (1×1) cell of the unreconstructed face", "series": "The coverage changes, through 2, 4, 6, 8, 12 and 18 in the cell.", "method": "Plane-wave PAW DFT in our DFT code, with a smooth cutoff centred on 570 eV, a Γ-centred 2×2 mesh, a dipole correction, and Gaussian smearing of 0.02 eV, extrapolated to zero. Slabs and gases were relaxed in r²SCAN+rVV10. RPBE, rev-vdW-DF2 and HSE06 are single points on the r²SCAN+rVV10 structures and lattice, and of those only rev-vdW-DF2 has dispersion. The cell keeps the untreated lattice, so a modified layer can be strained. Energies have no zero-point, thermal or spin–orbit terms, and none is a barrier. Each slab's energy had a search for lower electronic states, spin-polarised ones included (a lighter one in HSE06). Each gas is the lowest of a few shapes, in each functional's own lowest spin, which needn't be the measured ground state.", "starting_surface": "Al₄₈N₄₈, over 92.6 Å². The slab was cut from the bulk crystal, with 4 bilayers and a bare, relaxed back. The lowest 2 are held.", "search": "Basin hopping with short anneals, on the learned potentials PET-MAD-XS and PET-MAD-S (1.6), which have no spin, tried 7,131 structures, with the added atoms on the surface, in its bonds and beneath it. From the lowest, 400 more were tried on another learned potential. The lowest structures on like materials, at a neighbouring coverage (after a further search) and with other added elements were also tried here, first on a learned potential. The structure shown was missed by this coverage's own search, and found by a further search from a neighbouring coverage's lowest. The surface's own atoms could move, but none was added or lost. A structure didn't count if a molecule had come off, if two like added atoms had bonded, if one lay among the held atoms, or if it stood over 6 Å above the starting top. DFT calculated 23 of them and relaxed 10, with PET-MAD-S choosing the optimiser's steps. DFT ranked them without spin, apart from the few that had a search for lower states, and then tried 10 of the others again with spin. The lowest in this cell needn't be the real surface's form, nor one that it can reach.", "known_errors": "This surface's values haven't been checked against measurements. On elemental metals, r²SCAN+rVV10 overbound 14 measured adatoms by a mean 12% of their bonds (0.41 eV), and RPBE erred by 5%. Against nine measured enthalpies of reactions among main-group gases, the bare electronic energies were off by a mean 2% (0.16 eV) in r²SCAN+rVV10, 8% in RPBE, 5% in rev-vdW-DF2 and 2% in HSE06. Against four of tungsten's fluorides, which also lack spin–orbit coupling, r²SCAN+rVV10 overbound by a mean 7% (0.9 eV). Removal energies haven't been checked against measurements, and aren't etch rates. They can jump by several eV between coverages, with how well the hole heals. Of about 1,600 whose remaining atoms another calculation also reached, a fifth were over 10% lower with the rest in its lowest known form. RPBE's removal energies can be far below the others'. In one test each on Si, TiN and HfO₂, relaxing the slabs in RPBE at its own volume raised them by 1, 5 and 19% (up to 0.65 eV), which closed under a fifth of that difference. A second search, twice as hard and from another seed, ended over 0.05 eV a cell above or below the first in 3 of 78 plain overlayers, and in 33 of 76 rebuilt layers. Those 33 differed by a median 3% of the mean reaction energy (0.04 eV), and four by over 10%. On the same structures and one k-point, VASP differed from our DFT code by a mean 0.7% in both 173 reaction energies (0.01 eV) and 100 removal energies (0.03 eV). Lower structures can still have been missed. A rebuilt layer's shift of levels depends on the structure that its search ended in, which all the methods share. In 76 such layers a second search moved it by a mean 22% (0.24 eV) in r²SCAN+rVV10, and by up to 2 eV, with a change of sign. It moved 78 plain overlayers' shifts by a mean 4%, and seven of those by 0.05 to 0.5 eV.", "lowest_structure_in_r²SCAN+rVV10": "Back bonds broken in the cell: 7. Added atoms that lie beneath a neighbour: 0. New bonds among the surface's own atoms: 2 N–N and 3 Al–N. Formed, and still on the surface: 1 N₃.", "reaction_energies_eV (negative is downhill)": [{"reaction": "1/2 F₂(g) → F(surface)", "mean_from_the_starting_surface": {"r²SCAN+rVV10": -4.4, "RPBE": -3.97, "rev-vdW-DF2": -4.17, "HSE06": -4.25}, "methods_on_its_sign": "they agree", "mean_from_6_to_8_in_the_cell": {"r²SCAN+rVV10": -3.42, "RPBE": -2.91, "rev-vdW-DF2": -3.22, "HSE06": -3.24}}, {"reaction": "F(g) → F(surface)", "mean_from_the_starting_surface": {"r²SCAN+rVV10": -5.26, "RPBE": -4.95, "rev-vdW-DF2": -5.35, "HSE06": -5.02}, "methods_on_its_sign": "they agree"}, {"reaction": "HF(g) → F(surface) + 1/2 H₂(g)", "mean_from_the_starting_surface": {"r²SCAN+rVV10": -1.59, "RPBE": -1.27, "rev-vdW-DF2": -1.46, "HSE06": -1.34}, "methods_on_its_sign": "they agree"}], "taking_off_an_atom": {"about": "The energy to take one atom of the surface into the gas, alone or with ligands from within 5 Å. PET-MAD-S ranked up to 12 unlike atoms that have enough within that reach, mostly with only their own and the nearest others, and DFT relaxed what the easiest of those left behind. That had no further search, so each value is an upper bound on its reaction's energy in this cell. A lone atom was taken from a modified site. Bonds and moves are net changes, since a like atom can drop into the hole. Only these products were tried.", "from_this_surface": [{"leaves_as": "AlF₃(g)", "its_unpaired_electrons_in_r²SCAN+rVV10": 0, "energy_eV": {"r²SCAN+rVV10": 5.56, "RPBE": 4.01, "rev-vdW-DF2": 4.96, "HSE06": 4.95}, "methods_on_the_sign": "they agree", "bonds_cut": {"Al–N": 3, "Al–F": 2}, "its_ligands": "It had 1 of its 3 ligands, and took 2 from other atoms.", "atoms_tried": 7, "largest_move_of_the_rest_Å": 0.35}]}, "the_modified_layer": {"about": "All in r²SCAN+rVV10, as means over each group. For the surface's own atoms, two numbers are the values before and after the modification. Bonds are judged by distance. A back bond joins two of the starting surface's atoms, other than H and terminal groups, and counts as broken once it's 25% longer, its N is within 1.2 Å of another, or another atom has gone into it. ICOHP (more negative for a stronger covalent bond, and not a bond energy) and the bond order ICOBI come from our DFT code's own, still provisional projection, and compare only between bonds of the same elements. Bader's charges are left out where their basins are in doubt. Löwdin's depend on the projection, and show only trends.", "added_atoms": [{"atoms": "6 F, bonded to 1 Al", "height_over_those_Å": 1.5, "Bader_charge_e": -0.88, "Löwdin_charge_e": -0.51, "F–Al": {"length_Å": 1.643, "ICOHP_eV": -7.9, "ICOBI": 0.66}}, {"atoms": "2 F, bonded to 2 Al", "height_over_those_Å": 0.72, "Bader_charge_e": -0.93, "Löwdin_charge_e": -0.42, "F–Al": {"length_Å": 1.784, "range_Å": [1.76, 1.81], "ICOHP_eV": -5.34, "ICOBI": 0.4}}], "lowest_and_highest_added_atom_over_the_starting_top_Å": [-0.18, 1.77], "mean_distance_to_the_nearest_like_added_atom_Å": {"F": 2.96}, "the_surface's_atoms": [{"atoms": "8 Al, bonded to 1 F of the added atoms", "rise_Å": 0.24, "Bader_charge_e": [2.45, 2.53], "change_of_Löwdin_charge_e": 0.12, "back_bonds_an_atom": {"before": 3.2, "kept": 2.6, "broken": 0.6, "new": {"N": 0.4}}, "kept_back_bonds": {"to": "N", "length_Å": [1.841, 1.893], "ICOHP_eV": [-6.01, -5.47], "ICOBI": [0.693, 0.59]}}, {"atoms": "1 Al, bonded to 2 F of the added atoms", "rise_Å": -0.11, "Bader_charge_e": [2.5, 2.55], "change_of_Löwdin_charge_e": 0.25, "back_bonds_an_atom": {"before": 4.0, "kept": 2.0, "broken": 2.0}, "kept_back_bonds": {"to": "N", "length_Å": [1.929, 1.849], "ICOHP_eV": [-4.95, -6.17], "ICOBI": [0.518, 0.685]}}], "broken_back_bonds_in_the_cell": 7}, "levels_eV": {"about": "The edges are the highest filled and lowest empty levels on the mesh, from the vacuum over the top face. The whole slab's are often states of its untreated back, so the upper half's take only levels with a third or more of their weight above about the starting slab's middle, and can jump by 1 eV or more as a level crosses that share. They are a thin slab's, which may be surface states, and aren't the bulk's ionisation energy or electron affinity.", "edges": {"r²SCAN+rVV10": {"before": {"whole_slab": [-5.83, -2.68], "upper_half": [-5.83, -2.68]}, "after": {"whole_slab": [-9.09, -5.82], "upper_half": [-9.44, -4.2]}}, "HSE06": {"before": {"whole_slab": [-6.3, -2.43], "upper_half": [-6.3, -2.43]}, "after": {"whole_slab": [-9.72, -5.71], "upper_half": [-10.07, -4.0]}}}, "rise_of_the_vacuum_level_over_the_held_atoms'_potential": {"r²SCAN+rVV10": 3.26, "RPBE": 3.2, "rev-vdW-DF2": 3.1, "HSE06": 3.41}}, "other_structures": {"others_that_r²SCAN+rVV10_relaxed_to_within_0.01_to_0.2_eV_a_cell": 0, "some_with_other_sites_or_bonds (which needn't be the next lowest)": [{"r²SCAN+rVV10_energy_above_this_one_eV_a_cell": 0.49, "added_atoms": "6 F bonded to 2 Al; 2 F bonded to 1 Al. Broken bonds of the surface's own: 11. New ones: 4."}]}, "structure": {"about": "Relaxed in r²SCAN+rVV10, in Cartesian Å, and without its 48 deepest atoms.", "cell": [[10.556, 0.0, 0.0], [-4.685, 8.773, 0.0], [0.0, 0.0, 28.0]], "added": ["F 5.93 5.47 12.63", "F 0.23 2.71 12.57", "F 3.06 4.25 12.54", "F 8.13 1.17 12.51", "F -1.92 6.93 12.50", "F 0.90 8.26 12.44", "F 1.90 6.26 10.71", "F -0.69 4.77 10.68"], "others": ["N 4.67 7.71 13.37", "N 4.64 7.67 12.26", "Al 0.59 2.15 11.08", "Al 3.38 3.58 11.07", "Al 6.11 5.07 11.05", "Al 5.18 0.20 11.01", "N 4.63 7.57 10.99", "Al -2.29 7.47 10.99", "Al 7.95 1.69 10.96", "N 1.49 0.36 10.81", "N 4.30 1.83 10.81", "N 7.10 3.35 10.75", "N 1.88 3.06 10.05", "N 4.64 4.51 10.04", "N -0.58 7.66 10.04", "N 9.62 1.66 10.03", "N -3.18 6.08 10.03", "Al 3.02 7.49 10.03", "N 6.84 0.36 10.03", "Al 0.30 6.05 9.98", "Al 5.80 8.74 9.96", "Al 2.76 1.36 9.90", "Al -2.29 4.43 9.90", "Al 5.54 2.84 9.88", "Al 4.31 5.12 8.32", "Al 1.56 3.66 8.31", "N 3.39 6.83 8.31", "N 0.66 5.37 8.29", "Al 7.03 6.57 8.24", "Al -1.16 2.19 8.24", "N 6.11 8.23 8.20", "Al -0.79 8.07 8.19", "Al 6.64 0.75 8.18", "N -2.02 3.88 8.17", "N 3.01 0.94 8.12", "N 5.76 2.40 8.10", "N 3.19 3.92 7.35", "Al 1.77 6.58 7.34", "N 5.93 5.34 7.34", "N 0.48 2.43 7.34", "Al 4.48 8.04 7.32", "Al 1.34 0.74 7.32", "N -1.88 6.80 7.32", "N 8.30 0.95 7.32", "N 0.88 8.24 7.32", "Al 6.85 3.68 7.31", "Al -0.96 5.14 7.31", "Al 4.08 2.24 7.30"]}, "run_times": ["r²SCAN+rVV10 relaxation of the starting surface in our DFT code, with other functionals' single points (96 atoms): 544 s on 16 vCPUs (Intel Xeon).", "r²SCAN+rVV10 relaxations of a gas in our DFT code, with other functionals' single points, 5 runs (1 to 4 atoms): 29 to 1,851 s each on 8 vCPUs (AMD EPYC).", "relaxations with the treatment undone, on the learned potential PET-MAD-S (1.6): 17 s on 16 vCPUs (Intel Xeon 6975P-C).", "HSE06 single points in our DFT code, from r²SCAN+rVV10's states (96 atoms): 525 s on 32 vCPUs (AMD EPYC 9755).", "basin hopping on the learned potentials PET-MAD-XS and PET-MAD-S (1.6), 5 runs (104 atoms): 1,170 to 2,592 s each on 16 vCPUs (AMD EPYC, Intel Xeon).", "random changes to structures, with no calculation, 2 runs: 7 to 9 s each on 4 vCPUs (AMD EPYC).", "relaxations with a learned potential, and not DFT, 7 runs (104 atoms): 1 to 42 s each on one shared H100.", "r²SCAN+rVV10 relaxations of a coverage's candidates in our DFT code, with other functionals' single points, 4 runs (104 atoms): 565 to 967 s each on 16 vCPUs (AMD EPYC, Intel Xeon 6975P-C, Intel Xeon Platinum 8375C).", "r²SCAN+rVV10 relaxations of the surfaces that products leave behind, in our DFT code, with other functionals' single points (100 atoms): 271 s on 16 vCPUs (AMD EPYC).", "HSE06 single points in our DFT code, from r²SCAN+rVV10's states (104 atoms): 37 s on one H100."]}